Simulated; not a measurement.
{"formula": "In2TeSe4", "space_group": "I4/m", "property": "Raman spectrum", "method": {"name": "harmonic modes at Γ, from force constants by displacements in r²SCAN+rVV10, and Born charges and Raman tensors by perturbation theory in r²SCAN, with Placzek's formula for a powder's areas at 532 nm and 300 K, off resonance", "program": "The DFT code, with our own scripts for the modes, their symmetries and their areas", "known_error": "In our tests on 40 insulators, half of 110 measured Raman lines were met within 1.4%, and nine in ten within 7%; the line of largest area was the one that is measured strongest in 8 of 10 crystals (whose spectra we took from memory), and no efficiency was set against a measured one."}, "notes": ["Strongest means of largest area. Widths aren't calculated, and a narrow line may stand taller.", "Only a few kinds of bond are examined in naming a mode's motion, so it may also stretch others.", "The values leave out spin–orbit coupling.", "The remaining notes are on the crystal's structure and ground state.", "The gap in r²SCAN+rVV10 is typically 20 to 30% too narrow, by our tests."], "caution": "Some of these results are doubtful; see the notes after them.", "values": {"lines_allowed_by_symmetry": 7, "strongest_line_cm-1": 132, "strongest_line_percent_of_area": 45, "strongest_line_efficiency_1e-9_per_cm_per_sr": 9400, "total_efficiency_1e-9_per_cm_per_sr": 21000, "lines": [{"frequency_cm-1": 52, "symmetry": "Eg", "area_percent_of_strongest": 16, "kinetic_energy_and_motion": "In 70%, Se 30%"}, {"frequency_cm-1": 111, "symmetry": "Bg", "area_percent_of_strongest": 3, "kinetic_energy_and_motion": "Se 64%, In 36%"}, {"frequency_cm-1": 132, "symmetry": "Ag", "area_percent_of_strongest": 100, "kinetic_energy_and_motion": "Se 100%"}, {"frequency_cm-1": 140, "symmetry": "Bg", "area_percent_of_strongest": 11, "kinetic_energy_and_motion": "Se 79%, In 21%"}, {"frequency_cm-1": 179, "symmetry": "Eg", "area_percent_of_strongest": 17, "kinetic_energy_and_motion": "Se 70%, In 30%; stretches In–Se"}, {"frequency_cm-1": 185, "symmetry": "Ag", "area_percent_of_strongest": 58, "kinetic_energy_and_motion": "Se 100%; stretches In–Se"}, {"frequency_cm-1": 244, "symmetry": "Bg", "area_percent_of_strongest": 18, "kinetic_energy_and_motion": "Se 57%, In 43%; stretches In–Se"}], "optical_modes_by_where_symmetry_allows_them": {"Raman": "2Ag + 3Bg + 2Eg", "infrared": "2Au + 3Eu", "neither Raman nor infrared": "Bu"}, "mean_electronic_permittivity": 9.05}, "structure": {"cell": {"a": 7.566, "c": 6.965}, "sites": [["In", "4d", 0, 0.5, 0.25], ["Te", "2a", 0, 0, 0], ["Se", "8h", 0.1891, 0.3236, 0]], "relaxed_in": "r²SCAN+rVV10", "starting_structure": "a calculated one from the Alexandria database"}, "ground_state": {"method": "r²SCAN+rVV10", "program": "dft", "energy_above_hull_meV_per_atom": 0, "magnetic_order": "none"}, "notes_on_the_results": {"notes": ["In the vibration at 132 cm⁻¹, with the largest move of an atom taken as 0.1 Å, the first-order changes of length include +0.02 Å for In–Se (2.62 Å long) and +0.09 Å for Te–Se (2.84 Å long).", "With a least direct gap of only 1.85 eV in r²SCAN+rVV10, the Raman strengths are rough, and in our test a gap of 1.2 eV gave ZnO the wrong strongest line. They grow fast as a gap narrows, so any error in the gap shows in them, and a laser of 2.33 eV that is near the real gap, or above it, gives other strengths, by resonance.", "A separate calculation of its harmonic spectrum, by frozen waves, found no imaginary mode at its own wavevectors."]}, "run_times": {"this_property": ["r²SCAN+rVV10 finite-difference Γ-point phonons with their ground state (7 atoms, 72 k-points): 33 s on 16 vCPUs (Intel Xeon).", "r²SCAN DFPT permittivity and Born charges with their ground state (7 atoms, 72 k-points, 6×6×6 k-mesh for the density and further k-points of its own for the field's response): 28 s on 16 vCPUs (AMD EPYC).", "r²SCAN DFPT Raman tensors and χ⁽²⁾ with their ground state (7 atoms, 4×4×4 k-mesh, 6×6×6 k-mesh for the density and further k-points of its own for the field's response): 2.1 min on 16 vCPUs (Intel Xeon).", "Together these used 49 vCPU-minutes."]}}